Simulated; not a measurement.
{"step": "Ni(CH3CH(CH3)NC(CH2)NCH(CH3)CH3)(iPr-amd)* → Ni(iPr-amd)* + CH3CH(CH3)NC(CH2)NCH(CH3)CH3*", "abbreviations": {"iPr-amd": "N,N'-diisopropylacetamidinate, C8H17N2"}, "face": "NiSi(111)", "about": "Part of a network of reactions for the thermal atomic layer deposition of NiSi on itself. The slab was cut from the crystal at rev-vdW-DF2's lattice (a = 5.156, b = 3.364, c = 5.600 Å), and is 8.2 Å thick, with its lowest 57% of atoms held and Ni and Si outermost. In rev-vdW-DF2 it had the lowest surface energy, by only 1 to 3%, of 39 endings of 9 low-index faces that aren't polar, each in its smallest cell, at chemical potentials midway between those of the film's equilibria with its two neighbouring solids. In rev-vdW-DF2's tests of this slab with Cl, CO and an adatom, a finer k-mesh than the energies' moved an energy of adsorption by up to 0.01 eV (0.8%), a wider cell (where the site was the same) by 0.009 eV (0.7%), and more held layers by 0.03 eV (2.3%), where the percentages are of those energies' mean size.", "method": "Plane-wave PAW DFT in our DFT code. rev-vdW-DF2 made the structures and vibrations, from starts that learned potentials proposed, and r²SCAN+rVV10, optB88-vdW and RPBE are single points on those structures. optB88-vdW is close kin to rev-vdW-DF2, so their agreement shows little, and RPBE has no dispersion, so it binds large fragments too weakly. A star marks what is adsorbed. Each fragment is alone in its cell on a clean face, where a film that grows is crowded and rough. Energies are electronic, with no zero-point energy unless they say so. The slab is Ni56Si64, with its lowest 68 atoms held, in a cell of 1.54 nm² by 27.5 Å, with a dipole correction. Its k-mesh is 2×2 shifted for structures and 3×3 shifted for energies, which are extrapolated from a Gaussian smearing of 0.2 eV. Each energy had a search for lower electronic states. rev-vdW-DF2's also tested for a magnet, and the other methods have spin only where it found one. Wavenumbers are with the slab held still, so by the reduced mass the stretch of a bond to one of its atoms is too low, by up to about half where that atom is much the lighter. Reactants and products are each at their lowest found, and apart, from runs that aren't among those timed here. Atoms count as bonded within 1.22 times the sum of their covalent radii plus 0.1 Å, and hollows of different stacking aren't told apart.", "search": "The learned potential PET-MAD began 32 scans, and refined the lowest, which it also tried at 24 other places. Another learned potential climbed from 32 copies of the lowest tops. A second search began from a low pose of Ni(CH3CH(CH3)NC(CH2)NCH(CH3)CH3)(iPr-amd)* that DFT had relaxed. DFT tried 3 of the lowest paths, and a lower one may exist. Moves between sites and conformers are taken to be faster than the step. One calculator jumped between all these structures, which is the likely cause of any warning on its trajectory's energy.", "known_errors": ["Against 15 barriers of small molecules on Ru, Rh, Ir and NiAl, derived from measurements (three are those of functionals that match molecular beams, one of them RPBE), the mean absolute error was 0.41 eV (46% of the mean size) in rev-vdW-DF2, 0.50 (55%) in r²SCAN+rVV10, 0.35 (39%) in optB88-vdW and 0.16 (18%) in RPBE. On average rev-vdW-DF2 put the 7 from the gas 0.56 eV (77%) too low, the 5 splittings on the surface 0.29 eV (31%) too low and the 3 recombinations 0.28 eV (22%) too high. In rev-vdW-DF2, 29 differences between them of over 0.2 eV (0.87 on average) were 58% off, and 86% had the right sign. So rev-vdW-DF2 missed our pass mark (0.2 eV and 25%, with differences under 50% off and 85% right in sign). RPBE met it. Trends between faces are barely tested. No measured case had a halogen, a precursor or a large ligand, or was on Mo or a silicide.", "In all 26 whole reactions that were checked against tabulated enthalpies (of metal halides, carbonyls and RuO₄), all four methods put the way from the gaseous precursor to the film too far uphill, by a mean 1.6 to 1.9 eV a molecule (47% to 57% of the mean size). Their spread doesn't show this error, and how it's shared among the steps is unknown.", "A random 162 steps were searched again on PET-MAD alone, about three times as hard and from another seed. In rev-vdW-DF2 its top was over 0.1 eV lower (about 14% of a typical barrier) in 24, and that much higher in 11. Only 10 of the lower ones were converged saddles that lead to the products, and those were at most 0.5 eV lower.", "As a test of the program alone, VASP made r²SCAN+rVV10 single points on the same structures for 1099 steps of smaller fragments without spin. Its barriers differed from our DFT code's by a mean 0.004 eV (0.6% of their mean size), and by at most 0.03."], "outcome": "The top is a saddle that was converged on DFT's forces, with a negative curvature along its mode. DFT relaxations from its two sides gave the structures before and after it. Those could stop at 0.05 eV/Å, so either may be a shelf and no true minimum.", "top_above_the_reactants_eV": {"rev-vdW-DF2": 0.7, "r²SCAN+rVV10": 0.8, "optB88-vdW": 0.63, "RPBE": 0.26, "range": "0.54 eV, 90% of their mean size (0.17 eV without RPBE)"}, "reaction_energy_eV": {"rev-vdW-DF2": -1.38, "r²SCAN+rVV10": -1.38, "optB88-vdW": -1.24, "RPBE": -2.01, "range": "0.77 eV, 51% of their mean size (0.14 eV without RPBE)", "signs": "agree"}, "rates": {"about": "By transition-state theory, at kT/h over the highest in free energy of the top and the two sides, with no tunnelling, diffusion or count of equivalent paths. Where two fragments meet, a constant is per site, and is to be multiplied by both coverages. The adsorbate's atoms vibrate harmonically on a rigid slab, with imaginary modes and those under 50 cm⁻¹ raised to that, which understates the entropy of what is loosely bound.", "°C": [200, 300, 400], "forward": {"rev-vdW-DF2_zero_point_change_to_the_top_eV": -0.06, "rev-vdW-DF2_prefactor_over_the_top_at_300_°C_per_s": "4.4e+13", "log10_rate_constant_per_s": {"rev-vdW-DF2": [6.8, 8.0, 8.9], "r²SCAN+rVV10": [5.6, 7.1, 8.1], "optB88-vdW": [7.5, 8.6, 9.4], "RPBE": [11.4, 11.9, 12.2], "range": [5.8, 4.8, 4.1], "range_without_RPBE": [1.9, 1.5, 1.3]}}, "backward": {"rev-vdW-DF2_zero_point_change_to_the_top_eV": -0.03, "rev-vdW-DF2_prefactor_over_the_top_at_300_°C_per_s": "9.1e+11", "log10_rate_constant_per_s": {"rev-vdW-DF2": [-9.9, -6.1, -3.4], "r²SCAN+rVV10": [-10.9, -6.9, -4.1], "optB88-vdW": [-7.6, -4.2, -1.8], "RPBE": [-11.9, -7.7, -4.8], "range": [4.3, 3.5, 3.0], "range_without_RPBE": [3.3, 2.7, 2.3]}}}, "in_rev-vdW-DF2": {"apart": {"Ni(CH3CH(CH3)NC(CH2)NCH(CH3)CH3)(iPr-amd)*": "Ni to 3 Si; C to 1 Si; N to 1 Si (×2)", "Ni(iPr-amd)*": "Ni to 2 Ni and 3 Si; N to 1 Si", "CH3CH(CH3)NC(CH2)NCH(CH3)CH3*": "C to 1 Si; N to 1 Ni and 1 Si; N to 1 Si"}, "along_the_path": {"before": {"eV_against_the_top_on_the_structures_mesh": -0.03, "parting_Ni1–N17_Å": 2.16, "bonded": "Ni to 1 Ni and 3 Si; C to 1 Si; N to 1 Si (×2)"}, "top": {"eV_against_the_top_on_the_structures_mesh": 0.0, "parting_Ni1–N17_Å": 2.56, "bonded": "Ni to 1 Ni and 3 Si; C to 1 Si; N to 1 Si (×2)"}, "after": {"eV_against_the_top_on_the_structures_mesh": -0.18, "parting_Ni1–N17_Å": 3.93, "bonded": "Ni to 1 Ni and 3 Si; C to 1 Si; N to 1 Si (×2)"}}, "at_the_top": {"bonds_to_the_slab_Å": {"Ni1–Si(s)": [2.28, 2.35, 2.37], "Ni1–Ni(s)": [2.65], "C2–Si(s)": [1.94], "N6–Si(s)": [1.81], "N33–Si(s)": [1.79]}, "own_bonds_Å": {"C2–C5": 1.48, "C5–N6": 1.43, "N6–C7": 1.5, "C7–C9": 1.54, "C7–C13": 1.52, "C5–N17": 1.3, "N17–C18": 1.49, "C18–C20": 1.53, "C18–C24": 1.54, "C28–C32": 1.51, "C32–N33": 1.4, "N33–C34": 1.5, "C34–C36": 1.54, "C34–C40": 1.53, "Ni1–N44": 2.02, "C32–N44": 1.3, "N44–C45": 1.5, "C45–C47": 1.53, "C45–C51": 1.54}, "bader_charge_e": -2.08, "bader_charges_e": {"Ni1": 0.04, "C2": -0.6, "C5": 0.94, "N6": -1.36, "C7": 0.33, "C9": 0.01, "C13": 0.01, "N17": -1.09, "C18": 0.34, "C20": 0.01, "C24": 0.02, "C28": 0.01, "C32": 1.0, "N33": -1.39, "C34": 0.32, "C36": 0.0, "C40": 0.02, "N44": -1.1, "C45": 0.32, "C47": 0.01, "C51": 0.02}, "work_function_eV": {"clean": 4.92, "with_it": 3.58}, "d_band_centre_of_the_bonded_atoms_when_clean_eV": -1.9, "largest_move_of_a_slab_atom_Å": 0.45, "wavenumbers_cm-1": "52i 40 56 59 76 84 85 91 94 114 123 127 128 137 146 155 159 166 173 183 191 195 208 215 226 231 235 241 247 253 258 272 285 307 317 328 332 361 368 397 402 429 432 444 445 455 492 508 519 563 578 649 702 707 753 761 766 820 842 859 862 892 893 899 902 904 911 921 923 932 934 948 972 997 1019 1025 1041 1093 1094 1101 1105 1107 1108 1116 1117 1133 1141 1153 1158 1176 1221 1286 1288 1292 1314 1323 1326 1338 1340 1341 1342 1345 1349 1359 1361 1363 1367 1379 1387 1410 1415 1420 1422 1423 1425 1429 1431 1436 1438 1440 1443 1447 1451 1454 1455 1457 1458 1505 1541 2874 2882 2917 2925 2926 2931 2931 2932 2943 2944 2944 2955 2967 2977 2985 2987 2990 2994 2995 3005 3005 3009 3011 3013 3017 3019 3020 3022 3024 3029 3036 3066 3112", "structure_Å": "Ni1 0.00 0.00 1.08; C2 -1.71 -3.87 1.86; H3 -2.58 -4.51 2.05; H4 -0.82 -4.27 2.37; C5 -1.99 -2.44 2.13; N6 -3.29 -2.00 1.74; C7 -4.13 -1.80 2.98; H8 -3.46 -1.28 3.69; C9 -4.54 -3.15 3.58; H10 -5.15 -2.99 4.48; H11 -3.67 -3.76 3.87; H12 -5.14 -3.72 2.85; C13 -5.36 -0.93 2.78; H14 -6.11 -1.43 2.14; H15 -5.12 0.03 2.32; H16 -5.83 -0.75 3.76; N17 -1.17 -1.60 2.69; C18 -0.15 -2.06 3.68; H19 0.17 -1.13 4.17; C20 1.14 -2.71 3.17; H21 0.99 -3.66 2.63; H22 1.80 -2.91 4.03; H23 1.68 -2.04 2.48; C24 -0.80 -2.89 4.79; H25 -1.71 -2.39 5.17; H26 -1.08 -3.91 4.47; H27 -0.10 -3.00 5.63; C28 -0.93 3.64 3.46; H29 0.12 3.74 3.75; H30 -1.54 3.61 4.37; H31 -1.22 4.54 2.90; C32 -1.15 2.44 2.56; N33 -2.35 2.45 1.85; C34 -3.60 2.74 2.61; H35 -4.40 2.38 1.93; C36 -3.91 4.22 2.90; H37 -5.00 4.33 3.06; H38 -3.64 4.86 2.05; H39 -3.41 4.59 3.80; C40 -3.69 1.88 3.88; H41 -4.73 1.88 4.25; H42 -3.39 0.85 3.67; H43 -3.06 2.27 4.69; N44 -0.27 1.48 2.43; C45 0.89 1.34 3.35; H46 1.27 0.34 3.10; C47 2.09 2.27 3.13; H48 2.40 2.27 2.08; H49 2.93 1.90 3.74; H50 1.91 3.32 3.42; C51 0.47 1.29 4.83; H52 0.35 2.28 5.27; H53 1.24 0.76 5.41; H54 -0.48 0.74 4.95; Si(s) -1.52 -0.10 -0.62; Ni(s) -0.30 2.02 -0.61; Si(s) 1.66 0.92 -0.29; Si(s) 1.16 -1.65 -0.17; Si(s) -1.34 -3.99 -0.04; Si(s) -3.95 -2.05 0.06; Si(s) -2.46 2.15 0.08"}}, "run_times": ["a search for a fragment's poses with the learned potential PET-MAD (174 atoms): 2,625 s on 16 vCPUs (AMD EPYC).", "a search for a step's saddles with the learned potential PET-MAD, 2 runs (174 atoms): 2,090 to 4,047 s each on 16 vCPUs (AMD EPYC, Intel Xeon).", "rev-vdW-DF2 search for a saddle and its ends in our DFT code, with the learned potential PET-MAD choosing the steps, 3 runs (174 atoms): 762 to 4,770 s each on 16 vCPUs (AMD EPYC).", "rev-vdW-DF2 relaxation of a slab in our DFT code (120 atoms): 55 s on 16 vCPUs (AMD EPYC).", "rev-vdW-DF2 single point on a slab in our DFT code, with a search for lower electronic states, 3 runs (120 to 174 atoms): 36 to 926 s each on 16 vCPUs (AMD EPYC).", "r²SCAN+rVV10 single point on a slab in our DFT code, with a search for lower electronic states, 2 runs (120 to 174 atoms): 214 to 445 s each on 16 vCPUs (AMD EPYC, Intel Xeon).", "optB88-vdW single point on a slab in our DFT code, with a search for lower electronic states, 2 runs (120 to 174 atoms): 69 to 109 s each on 16 vCPUs (AMD EPYC).", "RPBE single point on a slab in our DFT code, with a search for lower electronic states, 2 runs (120 to 174 atoms): 54 to 102 s each on 16 vCPUs (AMD EPYC).", "searches for saddles and their ends with a learned potential, and not DFT (174 atoms): 30 s on one shared H100.", "rev-vdW-DF2 relaxation of a held top in our DFT code, with the learned potential PET-MAD choosing the steps (174 atoms): 157 s on 16 vCPUs (AMD EPYC).", "rev-vdW-DF2 force constants of an adsorbate by finite differences in our DFT code, 9 runs (174 atoms): 1,040 to 1,665 s each on 16 vCPUs (AMD EPYC, Intel Xeon)."]}